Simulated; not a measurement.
{"formula": "TbPtSb", "space_group": "F-43m", "property": "point defect", "of": {"defect": "interstitial H"}, "method": {"name": "DD-RSH-CAM supercell at one k-point, with the atoms held where r²SCAN left them after a search in PBEsol, and corrected for its size", "program": "VASP 6.6.1, with our DFT code for the band gap and the permittivities, our DFT code for the step to the valence-band top, and pydefect 0.10.1 for the correction", "known_error": "Hydrogen's levels were 0.13 eV from measured ones on average in eight semiconductors. Any check of this hybrid's levels against measurement, here or in the notes, used r²SCAN's step from the supercell's highest filled level to the valence-band top. None was repeated with the hybrid's own step, which is used here. That step is calculated in our DFT code, and is taken to be the same in VASP."}, "notes": ["Charges from +1 to −1 were calculated, in a supercell of 48 atoms whose images lie 11.4 Å apart. There, at one mean-value k-point, away from Γ, VASP relaxed eleven defect structures with PBEsol, and then, with r²SCAN, the best at each charge that the defect held. A relaxation stops, often at its first step in the second functional, once it is predicted to gain under 4 meV more in the first or 8 meV in the second, and that gain is counted. One that runs out of steps may have up to 50 meV left. The size correction (after Kumagai and Oba) uses a static permittivity of 19.3. Across a direct gap of only 0.47 eV that permittivity may be too large, and so the correction too small.", "Only its likeliest places were calculated, so a lower one may have been missed. Only the nearest neighbours are listed, so longer bonds may be left out.", "The remaining notes are on the crystal's structure and ground state.", "Tb is calculated as trivalent, with its 4f electrons held in the core, so their moment and levels are left out. Its PAW file is pslibrary's, regenerated with an added f projector that was set by agreement with VASP.", "The ground state's band edges weren't searched for again with spin–orbit coupling, so its gap with that may be too wide. The ground state's two gaps alone don't show whether spin–orbit coupling has inverted the bands.", "With spin–orbit coupling a gap in r²SCAN is usually too narrow, unless the bands are inverted, so it needn't be nearer the real one than the gap without.", "The ground state's values with spin–orbit coupling are our DFT code's without it, plus the changes that VASP finds in r²SCAN, since our DFT code can't add it with our PAW files that hold 4f electrons in the core."], "caution": "The crystal's structure or ground state is in some doubt; see the notes after the results.", "values": {"host_band_gap_eV": 0.69, "stable_charges": [1, -1], "transition_levels": [{"charges": "+1/-1", "above_valence_band_eV": 0.12, "below_conduction_band_eV": 0.57}]}, "structure": {"cell": {"a": 6.59}, "sites": [["Tb", "4a", 0, 0, 0], ["Pt", "4c", 0.25, 0.25, 0.25], ["Sb", "4b", 0.5, 0.5, 0.5]], "relaxed_in": "r²SCAN", "starting_structure": "a calculated one from the Materials Project"}, "ground_state": {"method": "r²SCAN", "program": "our DFT code", "energy_above_hull_meV_per_atom": 0, "magnetic_order_without_4f_moments": "none"}, "notes_on_the_results": {"notes": ["VASP then ran DD-RSH-CAM on two of the defect's structures and on the perfect cell, with the atoms held. Those are the states that were stable in r²SCAN or might become so, and the hybrid hasn't tested any other charge. The valence-band top is the perfect cell's highest level, moved by DD-RSH-CAM's own step from its k-point to the true top, and the gap of 0.7 eV is DD-RSH-CAM's by our DFT code. These values leave out spin–orbit coupling, which narrows the ground state's gap by 0.24 eV. The 4f electrons of Tb are held in the core, so any band edge, level or trapping that they would bring is left out. The step from the perfect cell's highest filled level to the valence-band top is 0.60 eV, by two DD-RSH-CAM runs in our DFT code on r²SCAN's structures: the perfect supercell at its one k-point, and the crystal's own cell on a k-mesh. Having only one k-point shifts that level, usually downwards through the exact exchange, and counting the step from it cancels that error. DD-RSH-CAM's share of exact exchange falls from 100% at short range to 6% at long range, which is the inverse of the crystal's electronic permittivity, and is half way between at 0.4 Å. Where a band edge is made of d levels whose shell isn't full, DD-RSH-CAM's gap can be far too wide: by 1 to 3 eV in the monoxides from MnO to NiO (Liu et al., 2020, J. Phys.: Condens. Matter 32, 015502). In our tests it is 0.7 eV too wide in TiO₂, whose shell is empty, and in LiCoO₂, whose cobalt has no moment, it is 6.5 eV where HSE06 gives 4.2.", "As the Fermi level rises through the gap, the defect's charge goes from +1 to −1. (+1/−1) lies 0.12 eV above the valence-band top and 0.57 eV below the conduction-band bottom. It takes more than one electron at once (negative U), and there the charge 0 lies 0.10 eV higher by a hydrogen-like estimate.", "Counting from the valence-band top, the study from r²SCAN's energies, in HSE06's gap of 0.8 eV, has (+1/−1) at 0.25 eV. That puts (+1/−1) 0.57 eV below HSE06's conduction-band bottom.", "At a charge of +1, it has 1 Pt at 1.64 Å. At a charge of −1, it has 4 Tb at 2.66 to 2.71 Å and 4 Sb at 2.90 to 2.93 Å.", "The remaining notes are on the crystal's structure and ground state.", "Without spin–orbit coupling, a narrow gap in r²SCAN of a compound of Sb, Te, Hg or Tl can be too wide as well as too narrow."]}, "run_times": {"this_property": ["Our DFT code, r²SCAN DFPT permittivity and Born charges with their ground state (3 atoms, 8×8×8 k-mesh, 10×10×10 non-uniform k-mesh for the field's response in a reduced basis): 86 s on 4 vCPUs (AMD EPYC).", "Our DFT code, RPA@r²SCAN dielectric matrix at one q-point with its ground state (3 atoms, 2×2×2 k-mesh, 642 empty bands, 150 eV screening cutoff): 7 s on 4 vCPUs (Intel Xeon).", "Our DFT code, DD-RSH-CAM single point (3 atoms, 6×6×6 k-mesh): 18 s on 16 vCPUs (Intel Xeon).", "Our DFT code, r²SCAN single point (3 atoms, 5×5×5 k-mesh): 4 s on 4 vCPUs (Intel Xeon).", "Our DFT code, HSE06 single point (3 atoms, 6×6×6 k-mesh): 20 s on 16 vCPUs (Intel Xeon).", "Our DFT code, r²SCAN single point with band energies (3 atoms, 7×7×7 k-mesh, bands at 4 k-points): 6 s on 4 vCPUs (Intel Xeon).", "Our DFT code, r²SCAN DFPT Γ-point phonons, permittivity and Born charges with their ground state (3 atoms, 8×8×8 k-mesh, 10×10×10 non-uniform k-mesh for the field's response in a reduced basis): 2.0 min on 4 vCPUs (AMD EPYC).", "pydefect, finite-size charge corrections, 13 runs: 2 s each on 4 vCPUs (AMD EPYC), summing to 26 s.", "Our DFT code, DD-RSH-CAM single point of the perfect supercell for the step to the valence-band top (48 atoms, 1 k-point): 30 s on 16 vCPUs (Intel Xeon).", "Our DFT code, DD-RSH-CAM single point with band edges for the step to the valence-band top (3 atoms, 392 k-points): 18 s on 16 vCPUs (Intel Xeon).", "Its runs, timed or not, include those on the perfect crystal, and the semilocal search for the defect's structures."]}}